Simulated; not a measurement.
{"formula": "LaYCuZn", "space_group": "F-43m", "property": "plasma frequency and Fermi velocity", "method": {"name": "r²SCAN", "program": "The DFT code and BoltzTraP2 26.3.1", "known_error": "In our tests on 28 metals, its plasma frequencies missed the measured ones by 13% in the median and were mostly too high, most of all in the magnets Fe and FeSn, at 1.7 and 2.6 times the measured."}, "notes": ["BoltzTraP2 interpolated the bands from 195 irreducible k-points. The sums over the Fermi surface are at 300 K, without spin–orbit coupling. The plasma frequency is Drude's, unscreened. All electrons are taken to have one mean free path λ, which isn't calculated. Correlations that make electrons heavier are left out."], "structure": {"cell": {"a": 7.235}, "sites": [["La", "4a", 0, 0, 0], ["Y", "4b", 0.5, 0.5, 0.5], ["Cu", "4c", 0.25, 0.25, 0.25], ["Zn", "4d", 0.75, 0.75, 0.75]], "relaxed_in": "r²SCAN", "starting_structure": "a calculated one from the Alexandria database"}, "values": {"plasma_frequency_eV": 4.09, "rms_fermi_velocity_1e5_m_per_s": 4.9, "resistivity_times_mean_free_path_1e-16_ohm_m2": 14.8}, "ground_state": {"method": "r²SCAN", "program": "dft", "energy_above_hull_meV_per_atom": 59, "magnetic_order": "none"}, "notes_on_the_results": {"notes": ["On their own k-mesh, these sums have 0.63 states per eV and atom at the Fermi level."]}, "run_times": {"this_property": ["r²SCAN single point with band energies, 5 runs (4 atoms, 8×8×8 k-mesh): from 9 s (bands at 84 k-points) to 32 s (bands at 320 k-points) on 4 vCPUs (Intel Xeon), summing to 90 s.", "BoltzTraP2, band interpolation and Boltzmann transport, 3 runs (4 atoms, 5 bands): from 6 s (35 irreducible k-points) to 7 s (195 irreducible k-points) on 4 vCPUs, summing to 19 s.", "Together these used 7.3 vCPU-minutes."]}}